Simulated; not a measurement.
{"formula": "Sr2LaCoMnO7", "space_group": "Cm", "property": "Bader charges", "method": {"name": "r²SCAN+U (U = 2.3 eV on Co and 1.7 eV on Mn), with Bader's analysis of the density", "program": "our DFT code", "known_error": "In our tests on over 100 crystals, our DFT code's and VASP's mean charges of an element differed by 0.01 e in the median, and by about 0.3 e at most, in perchlorates, where our DFT code's match a calculation with all the electrons."}, "notes": ["Sites are numbered by element in the order of the structure's list, and are given only where an element's atoms differ by 0.05 e or more.", "A Bader charge is not an oxidation state: in a salt it's usually smaller, and in an alloy it also counts how the atoms share the space.", "Our own script averages the atoms' charges, and gives any maximum of the density on a bond between two like atoms of a non-metal or metalloid to those atoms.", "Electrons between the atoms, as in an electride, count as an atom's unless the density has a maximum there.", "The remaining notes are on the crystal's structure and ground state.", "r²SCAN+U can choose the wrong magnetic order, or give one to a crystal that really has none.", "With a U, an order of the d orbitals can distort a crystal far more than it really does."], "caution": "The crystal's structure or ground state is in some doubt; see the notes after the results.", "values": {"mean_charges_e": {"Sr": 1.61, "La": 2.11, "Co": 1.57, "Mn": 1.96, "O": -1.26}, "charges_of_unlike_sites_e": {"Sr1": 1.58, "Sr2": 1.63, "O1": -1.35, "O2": -1.23, "O3": -1.32, "O4": -1.22, "O5": -1.25}, "mean_basin_volumes_Å3": {"Sr": 15.3, "La": 18.0, "Co": 7.1, "Mn": 6.8, "O": 12.2}}, "structure": {"cell": {"a": 5.441, "b": 5.433, "c": 10.364, "beta": 105.11}, "sites": [["Sr", "2a", 0, 0, 0], ["Sr", "2a", 0.1777, 0, 0.3601], ["La", "2a", 0.3648, 0, 0.7256], ["Co", "2a", 0.7765, 0, 0.5532], ["Mn", "2a", 0.584, 0, 0.1693], ["O", "2a", 0.4839, 0, 0.9676], ["O", "2a", 0.6781, 0, 0.3582], ["O", "2a", 0.8749, 0, 0.7544], ["O", "4b", 0.0311, 0.2497, 0.5629], ["O", "4b", 0.3334, 0.25, 0.1679]], "relaxed_in": "r²SCAN+U (U = 2.3 eV on Co and 1.7 eV on Mn)", "starting_structure": "a calculated one from the Alexandria database"}, "ground_state": {"method": "r²SCAN+U", "program": "our DFT code", "energy_above_hull_meV_per_atom": 31, "magnetic_order": "ferromagnetic", "kind_of_order_is_decided_in_this_method": false}, "notes_on_the_results": {"notes": ["The remaining notes are on the crystal's structure and ground state.", "The crystal's structure is within 0.1 Å of space group I4mm.", "The crystal's relaxation began in space group I4mm with 12 atoms in the primitive cell, and didn't keep that symmetry.", "The magnetic order is undecided, since the lowest states are too close to rank with confidence.", "The crystal comes out as a metal with its U, which suits insulators: a U favours moments, and an order of charges or orbitals that would open a gap can be missed."]}, "run_times": {"this_property": ["Our DFT code, r²SCAN+U single point with Bader charges (12 atoms, 648 k-points, spin-polarised): 91 s on 16 vCPUs (AMD EPYC)."]}}